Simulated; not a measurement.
{"formula": "RbLaZnS3", "space_group": "Cmcm", "property": "relaxed structure and formation energy", "method": {"name": "r²SCAN+rVV10", "program": "dft"}, "notes": ["A learned potential took the relaxation's first steps, and DFT finished it. No distortion of lower symmetry was looked for, except any that an order of spins or orbitals brings, so the crystal may be unstable against one.", "The hull is built from a list of measured and predicted phases of these elements, in the same method. Most of those were relaxed by a learned potential and then loosely by DFT, which in a few left the potential's cell as it was.", "A label such as S1 counts that element's sites, in the structure's order.", "Our list of phases has no other structure of this formula, so none was compared.", "The gap in r²SCAN+rVV10 is typically 20 to 30% too narrow, by our tests."], "structure": {"cell": {"a": 4.162, "b": 14.308, "c": 11.105}, "sites": [["Rb", "4c", 0, 0.2588, 0.25], ["La", "4a", 0, 0, 0], ["Zn", "4c", 0, 0.5401, 0.25], ["S", "4c", 0, 0.9438, 0.25], ["S", "8f", 0, 0.3746, 0.5748]], "relaxed_in": "r²SCAN+rVV10", "before_relaxation": {"source": "a calculated one from the Alexandria database", "space_group": "Cmcm", "cell": {"a": 4.195, "b": 14.842, "c": 11.18}, "sites": [["Rb", "4c", 0, 0.2559, 0.25], ["La", "4a", 0, 0, 0], ["Zn", "4c", 0, 0.5364, 0.25], ["S", "4c", 0, 0.9428, 0.25], ["S", "8f", 0, 0.3799, 0.5748]]}}, "values": {"formation_energy_eV_per_atom": -1.756, "energy_above_hull_meV_per_atom": 29, "cohesive_energy_eV_per_atom": 4.42, "band_gap_eV": 3.04, "gap_is_direct": true, "least_direct_gap_eV": 3.04, "density_g_per_cm3": 3.88, "volume_Å3_per_atom": 27.55, "magnetic_order": "none", "dimensions_of_bonding": 3, "is_polar": false, "nearest_neighbours_Å": {"Zn–S": 2.3, "La–S": 2.87, "Rb–S": 3.37}, "neighbours": {"Rb": "8 S (2 at 3.37, 4 at 3.43 and 2 at 3.97 Å) and 2 Zn at 3.76 Å [1 more S at 4.51 Å]", "La": "6 S (4 at 2.87 and 2 at 2.89 Å) [LaS₆ octahedron, angles 84 to 96°]", "Zn": "4 S (2 at 2.30 and 2 at 2.50 Å) [ZnS₄ tetrahedron, angles 107 to 116°]", "S1": "2 Zn at 2.50 Å (113° apart), 2 La at 2.89 Å and 2 Rb at 3.37 Å", "S2": "1 Zn at 2.30 Å, 2 La at 2.87 Å and 3 Rb (2 at 3.43 and 1 at 3.97 Å)"}, "shortest_distances_of_other_pairs_Å": {"La–Zn": 3.52}, "lowest_mixture_of_other_formulas": [{"formula": "RbLaS2", "space_group": "R-3m", "share_of_atoms": 0.667, "formation_energy_eV_per_atom": -2.191, "structure_is_from": "the Materials Project"}, {"formula": "ZnS", "space_group": "F-43m", "share_of_atoms": 0.333, "formation_energy_eV_per_atom": -0.973, "structure_is_from": "the Materials Project"}], "energy_above_that_mixture_meV_per_atom": 29}, "notes_on_the_results": {"notes": ["Through its 6 S, La shares edges with 2 La and 4 Zn, and corners with 2 La (La–S–La 148°). Through its 4 S, Zn shares edges with 4 La, and corners with 2 Zn (Zn–S–Zn 113°). That count leaves out Rb.", "The formation energy is relative to bcc Rb, double hcp La, hcp Zn and orthorhombic S₈.", "No moments survive from a start with parallel spins.", "The band gap is direct, at Γ."], "on_the_method": {"known_error": "On compounds with a large volume per atom in our tests, it missed measured formation enthalpies by 0.06 eV per atom and volumes by 1.7% on average. Its competing phases and elements may have used any of our builds. Put on one zero, their energies agreed within 0.13 meV per atom in nine of ten, but about one magnetic run in fifty ended in another state."}}, "run_times": {"relaxation_and_ground_state": ["The learned potential PET-MAD, first guess at the structure, which DFT may not use (12 atoms): 12 s on 4 vCPUs (AMD EPYC).", "r²SCAN+rVV10 single point, 2 runs (12 atoms): 18 s (108 k-points) and 23 s (24 k-points, spin-polarised) on 4 vCPUs (Intel Xeon).", "r²SCAN+rVV10 relaxation (12 atoms, 24 k-points, 5 steps): 22 s on 4 vCPUs (Intel Xeon).", "r²SCAN+rVV10 single point with band energies (12 atoms, 40 k-points, bands at 52 k-points): 12 s on 16 vCPUs (Intel Xeon).", "r²SCAN+rVV10 single point with band energies (12 atoms, 40 k-points, bands at 8 k-points): 16 s on 4 vCPUs (Intel Xeon).", "Together these used 9.3 vCPU-minutes."]}}